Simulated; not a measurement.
{"formula": "C10H20ClNO3", "space_group": "Cc", "property": "effective masses", "method": {"name": "r²SCAN+rVV10 without spin–orbit coupling or phonons, as the bare bands' conductivity masses, averaged over each edge's carriers at 300 K", "program": "The DFT code and BoltzTraP2 26.3.1"}, "notes": ["A carrier's mass is the harmonic mean over directions.", "The distance to the next band is the least at one k-point, among the states within 0.1 eV of the edge.", "A density-of-states mass gives the effective density of states at 300 K, and can lie under the conductivity mass where a band isn't parabolic.", "Values are capped at 50 mₑ. A heavier mass is only rough, and the interpolation's noise can make it far too light.", "Coordinates of k are in the reciprocal axes of the conventional cell.", "The remaining notes are on the crystal's structure and ground state.", "In a crystal of molecules, the gap in r²SCAN+rVV10 was typically 35 to 45% narrower than by G₀W₀ in our tests."], "caution": "Some of these results are doubtful; see the notes after them.", "values": {"electron_mass_mₑ": "over 50", "electron_masses_by_direction_mₑ": {"along [101]": 43, "along b": "over 50", "at 2° from [10−1]": "over 50"}, "electron_density_of_states_mass_mₑ": 23, "effective_density_of_conduction_states_at_300_K_per_cm3": 2.7e+21, "conduction_bottom_at": "zone-boundary point k = (1, 0, 0)", "distance_to_the_next_conduction_band_eV": 0.0, "hole_mass_mₑ": 14, "hole_masses_by_direction_mₑ": {"at 7° from the normal to the bc plane": 8.1, "along b": 17, "at 7° from c": 38}, "hole_density_of_states_mass_mₑ": 16, "effective_density_of_valence_states_at_300_K_per_cm3": 1.7e+21, "valence_top_at": "zone-boundary point k = (0.5, 0.5, 0)", "distance_to_the_next_valence_band_eV": 0.0}, "structure": {"cell": {"a": 12.145, "b": 8.098, "c": 12.39, "beta": 113.33}, "sites": [["C", "4a", 0, 0.0089, 0], ["C", "4a", 0.0087, 0.1452, 0.5764], ["C", "4a", 0.1328, 0.2187, 0.6118], ["C", "4a", 0.2648, 0.1575, 0.4051], ["C", "4a", 0.2779, 0.4523, 0.8903], ["C", "4a", 0.2863, 0.3061, 0.971], ["C", "4a", 0.3194, 0.2908, 0.2584], ["C", "4a", 0.3729, 0.4211, 0.4579], ["C", "4a", 0.4107, 0.2288, 0.0155], ["C", "4a", 0.4725, 0.1615, 0.4276], ["H", "4a", 0.0024, 0.0989, 0.6571], ["H", "4a", 0.0393, 0.2685, 0.9093], ["H", "4a", 0.0629, 0.0992, 0.057], ["H", "4a", 0.1841, 0.2311, 0.3823], ["H", "4a", 0.1882, 0.4934, 0.3588], ["H", "4a", 0.229, 0.3412, 0.2236], ["H", "4a", 0.2193, 0.2133, 0.9232], ["H", "4a", 0.2464, 0.0506, 0.3474], ["H", "4a", 0.2998, 0.1588, 0.6935], ["H", "4a", 0.2642, 0.3492, 0.0437], ["H", "4a", 0.2922, 0.4086, 0.8133], ["H", "4a", 0.299, 0.1205, 0.4969], ["H", "4a", 0.3203, 0.1725, 0.2169], ["H", "4a", 0.3594, 0.3821, 0.5363], ["H", "4a", 0.3817, 0.377, 0.2456], ["H", "4a", 0.4191, 0.1257, 0.0753], ["H", "4a", 0.4259, 0.1778, 0.9408], ["H", "4a", 0.4538, 0.0471, 0.3775], ["H", "4a", 0.5016, 0.1356, 0.521], ["H", "4a", 0.5007, 0.3815, 0.8608], ["O", "4a", 0.0382, 0.0206, 0.4075], ["O", "4a", 0.1538, 0.3544, 0.5829], ["O", "4a", 0.2175, 0.1143, 0.6782], ["N", "4a", 0.3589, 0.2597, 0.3872], ["Cl", "4a", 0.4701, 0.1922, 0.7283]], "relaxed_in": "r²SCAN+rVV10", "starting_structure": "a measured one from the Crystallography Open Database"}, "ground_state": {"method": "r²SCAN+rVV10", "program": "dft", "energy_above_hull_meV_per_atom": 129, "magnetic_order": "none"}, "notes_on_the_results": {"notes": ["Electrons, whose edge lies at the zone-boundary point k = (1, 0, 0): 43.4 mₑ along [101], 110 along b and 130 at 2° from [10−1], with a harmonic mean of 76. Their density-of-states mass, with all bands and valleys, is 22.6 mₑ. At the edge's own wavevector, the next band lies 0.05 eV higher. Among the states within 0.1 eV of the edge, that vertical distance falls to zero.", "HSE06 puts the valence top near k = (0, 0.27, 0), so the holes' masses may differ from these.", "The remaining notes are on the crystal's structure and ground state.", "Its volume ends 6% smaller than in the measured structure from which it began. The calculation leaves out thermal and zero-point expansion."], "on_the_method": {"known_error": "We have no test on crystals of molecules or on bands as narrow as its electrons' and holes', whose masses depend strongly on the functional, and whose real carriers often hop as small polarons."}}, "run_times": {"this_property": ["r²SCAN+rVV10 single point with band energies, 6 runs (70 atoms, 24 k-points): from 18 s (bands at 30 k-points) to 2.0 min (bands at 320 k-points) on 16 vCPUs, summing to 6.4 min.", "BoltzTraP2, band interpolation and Boltzmann transport (70 atoms, 11 bands, 304 irreducible k-points): 6 s on 4 vCPUs (Intel Xeon).", "Together these used 1.7 vCPU-hours."]}}